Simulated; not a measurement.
{"property": "binding energies and charge levels of a defect pair", "host": "4H-SiC", "formula": "SiC", "space_group": "P6_3mc", "defect": "Ga on a site of Si next to an interstitial O", "symbol": "Ga_Si–O_i", "method": "The defects' values and the gaps are calculated by DFT, and not measured. The main ones are the hybrid HSE06's, with r²SCAN's beside them where those were obtained. The program is the DFT code, a plane-wave PAW code, at 420 eV, with one mean-value k-point in each supercell. In every functional the cell is held at r²SCAN's lattice, and the host's sites and the distances between them are r²SCAN's. At each charge r²SCAN relaxed many starts in the small cell (sites, bonds made or broken, spins and random moves), and the best of those in the main cell. HSE06 then relaxed the best few at the charges that might be stable, with further starts where a carrier might settle on one atom. In the main cell the lowest states' energies add r²SCAN's change from that k-point to a 2×2×2 mesh. Charged cells have Kumagai and Oba's correction (Phys. Rev. B 89, 195205), by our own code, with the static permittivity. Band edges are the perfect crystal's in the same functional, a hybrid's from a coarse mesh plus r²SCAN's change to a fine one, and they aren't shifted to the measured gap. As a check of the size, r²SCAN's lowest structures were relaxed again in the large cell. There is no spin–orbit coupling, dispersion term or vibrational energy. Each run's spin is collinear and fixed. Open shells with no net spin were tried only on dangling bonds in a covalent crystal, or where some moments had turned over by themselves. Holes on separate anions were mostly tried only with parallel spins, so their net spin is undecided.", "known_error": "Against 60 measured levels of pairs, most of them in Si and none a deep one in an oxide, this method's HSE06 missed by 0.09 eV on average and by at most 0.42, so close levels or spins may be in the wrong order, and 14 of the 60 came out metastable or at or beyond a band's edge. Against 18 measured binding energies HSE06 missed by 0.21 eV on average and by at most 0.74, nearly always binding too strongly. Other functionals' values weren't checked against measurements. Levels in wide-gap oxides and nitrides are probably less sure, since they move with the share of exact exchange. The large cell moved about 95% of r²SCAN's levels and bindings by 0.09 eV or less, though it tends to move a layered host's further. Searching 61 defects again, with three times the random moves, found a lower state in HSE06 for 5 of them, by 0.2 to 0.5 eV, and at 7 of 183 stable charges.", "definitions": "The two parts are nearest neighbours of their kinds of site, and an interstitial lies beside its partner or on an atom beside it. A binding energy is the separate parts' energy less the pair's, so it's positive where they attract. At a fixed charge the parts share it in the cheapest way that their counted states allow, which may leave a hole (h⁺) or an electron (e⁻) to the crystal. At a given Fermi level each has its own stable charge, and electrons come and go at that level. A neutral defect is the lowest of its neutral state and its charged ones with their carriers given to the crystal, at the band's edge or self-trapped. Each charge has the lowest sites, shape and spin that were found for it, so a level may join states on unlike sites. Levels are thermodynamic. Stable charges, structures and unlabelled values are HSE06's. A level at or just beyond an edge is of a localised state, and may lie inside the real gap, above all where HSE06's is too narrow. Another functional's values are for the same charges, from its own valence band, and may lie outside its own gap. They're left out where no such state was obtained in it, or its lowest isn't counted. A state isn't counted if a carrier has over 30% of its weight spread on the far half of the atoms, so shallow, hydrogen-like levels are missing, and such a donor or acceptor shows as charged across the gap. Nor is one in which the host breaks down at an extreme charge, by joining its anions with more holes than the parts bring or by further atoms leaving their sites, though most that have a milder charge's shape do count, as do most pairs with v_O at +2. Such states weren't searched in full. A state's energy is its cell's less the perfect cell's, with its electrons exchanged at the valence band's top and no reservoir for its atoms. Its nearest atoms are in Å from its middle. An atom's moment is the spin in its share of the cell, which can be a neighbour's dangling bond's. A small v is a vacancy.", "notes_with_values_in_HSE06_unless_they_name_another_method": [], "band_gap_eV": {"HSE06": 3.14, "r2SCAN": 2.6}, "binding_energies": {"at_fixed_charge": [{"reaction": "Ga_Si(0) + O_i(+1) → Ga_Si–O_i(+1)", "binding_eV": {"HSE06": 1.28, "r2SCAN": 1.02}}, {"reaction": "Ga_Si(-1) + O_i(+1) → Ga_Si–O_i(0)", "binding_eV": {"HSE06": 0.94, "r2SCAN": 0.93, "r2SCAN_in_the_large_cell": 0.93}}, {"reaction": "Ga_Si(-1) + O_i(0) → Ga_Si–O_i(-1)", "binding_eV": {"HSE06": -0.25, "r2SCAN": -0.26, "r2SCAN_in_the_large_cell": -0.24}}, {"reaction": "Ga_Si(-1) + O_i(-2) → Ga_Si–O_i(-3)", "binding_eV": {"HSE06": -0.92, "r2SCAN": -0.9, "r2SCAN_in_the_large_cell": -0.88}}], "by_fermi_level_in_HSE06": [{"fermi_level": "the valence band's top", "reaction": "Ga_Si(0) + O_i(+1) → Ga_Si–O_i(+1)", "binding_eV": {"HSE06": 1.28}}, {"fermi_level": "mid-gap", "reaction": "Ga_Si(-1) + O_i(0) → Ga_Si–O_i(-1)", "binding_eV": {"HSE06": -0.25}}, {"fermi_level": "the conduction band's bottom", "reaction": "Ga_Si(-1) + O_i(-2) → Ga_Si–O_i(-3)", "binding_eV": {"HSE06": -0.92}}], "between_neutral_defects_in_HSE06": {"binding_eV": {"HSE06": 1.09}, "with_their_carriers_in_the_crystal": []}}, "stable_charges_in_HSE06": [1, 0, -1, -3], "charge_transition_levels": [{"transition": "(+1/0)", "above_valence_band_eV": {"HSE06": 0.57, "r2SCAN": 0.2, "r2SCAN_in_the_large_cell": 0.2}, "below_conduction_band_in_HSE06_eV": 2.57}, {"transition": "(0/-1)", "above_valence_band_eV": {"HSE06": 1.57, "r2SCAN": 1.26, "r2SCAN_in_the_large_cell": 1.26}, "below_conduction_band_in_HSE06_eV": 1.57}, {"transition": "(-1/-3)", "above_valence_band_eV": {"HSE06": 2.82, "r2SCAN": 2.33, "r2SCAN_in_the_large_cell": 2.33}, "below_conduction_band_in_HSE06_eV": 0.32}], "levels_of_metastable_charges_between": [{"transition": "(-2/-3)", "above_valence_band_eV": {"HSE06": 1.98, "r2SCAN": 1.52}, "below_conduction_band_in_HSE06_eV": 1.16}], "parts_alone": {"Ga_Si": {"stable_charges_in_HSE06": [0, -1], "charge_transition_levels": [{"transition": "(0/-1)", "above_valence_band_eV": {"HSE06": 0.23, "r2SCAN": 0.11}, "below_conduction_band_in_HSE06_eV": 2.91}]}, "O_i": {"stable_charges_in_HSE06": [1, 0, -2], "charge_transition_levels": [{"transition": "(+1/0)", "above_valence_band_eV": {"HSE06": 0.37, "r2SCAN": 0.06, "r2SCAN_in_the_large_cell": 0.1}, "below_conduction_band_in_HSE06_eV": 2.77}, {"transition": "(0/-2)", "above_valence_band_eV": {"HSE06": 2.49, "r2SCAN": 2.01, "r2SCAN_in_the_large_cell": 2.01}, "below_conduction_band_in_HSE06_eV": 0.65}], "levels_of_metastable_charges_between": [{"transition": "(-1/-2)", "above_valence_band_eV": {"HSE06": 1.64, "r2SCAN": 1.19}, "below_conduction_band_in_HSE06_eV": 1.5}]}}, "states": [{"method": "HSE06, with r²SCAN's change to the finer mesh in its energy", "charge": 2, "stable_for_fermi_levels_eV": null, "net_spin_μB": 1, "structure": "One O lies 0.65 Å from a 4-fold site of C, with 1 C at 1.30 Å and 2 Si at 1.84 to 1.90 Å. One Ga lies 0.35 Å from a 4-fold site of Si, with 4 C at 1.94 to 1.99 Å. Those two atoms are 2.62 Å apart. Of the host's other atoms, these have drawn apart: Si–C from 1.89 to 2.63 Å and C–Si from 1.88 to 2.63 Å. Its largest moments, in μB, are 0.23 on C, 0.16 on C and 0.12 on C.", "energy_eV": {"HSE06": -3707.823}, "of_which_Kumagai_Oba_correction_eV": 0.807}, {"method": "HSE06, with r²SCAN's change to the finer mesh in its energy", "charge": 1, "stable_for_fermi_levels_eV": [0.0, 0.57], "net_spin_μB": 0, "structure": "One Ga lies 0.34 Å from a 4-fold site of Si, with 3 C at 1.93 to 1.96 Å and 1 O at 2.11 Å. One O lies 0.74 Å from a 4-fold site of C, with 1 C at 1.29 Å, 1 Si at 1.70 Å and 1 Ga at 2.11 Å. Those two atoms are 2.11 Å apart. Of the host's other atoms, these have drawn apart: C–Si from 1.89 to 2.65 Å.", "energy_eV": {"HSE06": -3709.197}, "of_which_Kumagai_Oba_correction_eV": 0.251, "nearest_atoms": ["Ga 0.00 0.84 0.64", "O 0.00 -0.84 -0.64", "C 0.00 -1.71 0.30", "Si -0.01 -1.19 -2.31", "C -1.65 1.47 -0.11", "C 1.65 1.47 -0.11", "C 0.00 0.45 2.56", "C 0.00 0.59 -2.69", "Si 1.70 -2.29 0.73", "Si -1.71 -2.30 0.72"], "next_state_found": {"method": "HSE06, with r²SCAN's change to the finer mesh in its energy", "higher_by_eV": {"HSE06": 0.09}, "net_spin_μB": 0, "structure": "One Ga lies 0.34 Å from a 4-fold site of Si, with 3 C at 1.93 to 1.96 Å and 1 O at 2.09 Å. One O lies 0.74 Å from a 4-fold site of C, with 1 C at 1.28 Å, 1 Si at 1.73 Å and 1 Ga at 2.09 Å. Those two atoms are 2.09 Å apart. Of the host's other atoms, these have drawn apart: Si–C from 1.89 to 2.66 Å."}}, {"method": "HSE06, with r²SCAN's change to the finer mesh in its energy", "charge": 0, "stable_for_fermi_levels_eV": [0.57, 1.57], "net_spin_μB": 1, "structure": "One Ga lies on a 4-fold site of Si, with 4 C at 1.94 to 2.44 Å and 1 O at 2.01 Å. One O lies 0.84 Å from a 4-fold site of C, with 1 C at 1.35 Å, 1 Si at 1.64 Å and 1 Ga at 2.01 Å. Those two atoms are 2.01 Å apart. Of the host's other atoms, these have drawn apart: C–Si from 1.89 to 2.62 Å. Its largest moments, in μB, are 0.65 on C and 0.10 on O.", "energy_eV": {"HSE06": -3708.631}, "of_which_Kumagai_Oba_correction_eV": 0, "nearest_atoms": ["Ga 0.00 0.75 0.67", "O 0.00 -0.75 -0.67", "C 0.00 -1.66 0.33", "Si 0.00 -1.20 -2.25", "C -1.65 1.45 -0.08", "C 1.65 1.46 -0.08", "C 0.00 0.46 2.61", "C 0.00 0.59 -2.69"], "next_state_found": {"method": "HSE06, with r²SCAN's change to the finer mesh in its energy", "higher_by_eV": {"HSE06": 0.04}, "net_spin_μB": 1, "structure": "One Ga lies 0.30 Å from a 4-fold site of Si, with 4 C at 1.94 to 2.53 Å and 1 O at 1.99 Å. One O lies 0.81 Å from a 4-fold site of C, with 1 C at 1.36 Å, 1 Si at 1.66 Å and 1 Ga at 1.99 Å. Those two atoms are 1.99 Å apart. Of the host's other atoms, these have drawn apart: Si–C from 1.88 to 2.59 Å. Its largest moments, in μB, are 0.66 on C."}}, {"method": "HSE06, with r²SCAN's change to the finer mesh in its energy", "charge": -1, "stable_for_fermi_levels_eV": [1.57, 2.82], "net_spin_μB": 0, "structure": "One O lies between the sites, with 1 C at 1.40 Å and 1 Si at 1.60 Å. One Ga lies on a 4-fold site of Si, with 4 C at 1.96 to 2.00 Å. Those two atoms are 2.90 Å apart. Of the host's other atoms, these have drawn apart: Si–C from 1.89 to 2.77 Å.", "energy_eV": {"HSE06": -3707.063}, "of_which_Kumagai_Oba_correction_eV": 0.078, "nearest_atoms": ["O 0.27 0.16 1.42", "Ga -0.27 -0.16 -1.42", "C -0.64 -0.37 0.50", "Si 1.65 0.95 1.32", "C 1.39 -1.07 -2.03", "C -0.23 1.74 -2.03", "C -1.91 -1.10 -2.05", "Si -0.17 -0.10 3.53", "C 1.49 0.86 3.20", "Si -1.97 0.71 1.12", "Si -0.36 -2.06 1.12"], "next_state_found": {"method": "HSE06, with r²SCAN's change to the finer mesh in its energy", "higher_by_eV": {"HSE06": 0.11}, "net_spin_μB": 0, "structure": "One Ga lies on a 4-fold site of Si, with 4 C at 1.96 to 2.01 Å and 1 O at 2.14 Å. One O lies 0.94 Å from a 4-fold site of C, with 1 C at 1.39 Å, 1 Si at 1.57 Å and 1 Ga at 2.14 Å. Those two atoms are 2.14 Å apart. Of the host's other atoms, these have drawn apart: C–Si from 1.89 to 2.78 Å."}}, {"method": "HSE06, with r²SCAN's change to the finer mesh in its energy", "charge": -2, "stable_for_fermi_levels_eV": null, "net_spin_μB": 1, "structure": "One O lies between the sites, with 1 C at 1.40 Å and 2 Si at 1.61 to 2.05 Å. One Ga lies on a 4-fold site of Si, with 4 C at 1.95 to 2.00 Å. Those two atoms are 2.76 Å apart. Of the host's other atoms, these have drawn apart: Si–C from 1.89 to 2.82 Å. Its largest moments, in μB, are 0.18 on Si.", "energy_eV": {"HSE06": -3703.395}, "of_which_Kumagai_Oba_correction_eV": 0.451}, {"method": "HSE06, with r²SCAN's change to the finer mesh in its energy", "charge": -3, "stable_for_fermi_levels_eV": [2.82, 3.14], "net_spin_μB": 0, "structure": "One Ga lies on a 4-fold site of Si, with 4 C at 2.01 to 2.02 Å. One O lies between the sites, with 3 Si at 1.72 Å. Those two atoms are 2.68 Å apart.", "energy_eV": {"HSE06": -3701.415}, "of_which_Kumagai_Oba_correction_eV": 1.23, "nearest_atoms": ["Ga 0.76 0.44 1.01", "O -0.76 -0.44 -1.01", "Si -2.19 -1.26 -1.48", "Si -0.77 1.22 -1.47", "Si 0.67 -1.28 -1.48", "C 0.83 -1.48 0.41", "C -0.86 1.46 0.41", "C 0.78 0.45 3.03", "C 2.41 1.39 0.34", "C 0.91 0.53 -2.22", "C -0.77 -2.37 -2.23", "C -2.44 0.52 -2.23", "C -2.36 -1.36 0.45"], "next_state_found": {"method": "HSE06", "higher_by_eV": {"HSE06": 0.4}, "net_spin_μB": 0, "structure": "One Ga lies on a 4-fold site of Si, with 4 C at 2.02 to 2.06 Å and 1 O at 2.04 Å. One O lies between the sites, with 3 Si at 1.72 to 1.74 Å and 1 Ga at 2.04 Å. Those two atoms are 2.04 Å apart."}}], "search": {"charges_tried": [-5, -4, -3, -2, -1, 0, 1, 2, 3], "r2SCAN_relaxations_in_the_small_cell": 552, "r2SCAN_relaxations_in_the_main_cell": 48, "HSE06_relaxations": 21}, "host_crystal": {"lattice": "relaxed in r²SCAN", "primitive_cell_Å": ["3.0775 0.0000 0.0000", "-1.5388 2.6652 0.0000", "0.0000 0.0000 10.0765"], "atoms_Å": ["Si 0.0000 0.0000 10.0762", "Si 0.0000 0.0000 5.0380", "Si 0.0000 1.7768 2.5194", "Si 1.5388 0.8884 7.5577", "C 0.0000 0.0000 1.8885", "C 0.0000 0.0000 6.9268", "C 0.0000 1.7768 4.4143", "C 1.5388 0.8884 9.4526"], "static_permittivity_in_r2SCAN_xx_yy_zz": [9.7, 9.7, 10.4], "supercells": {"small": {"atoms": 96, "nearest_image_Å": 10.7}, "main": {"atoms": 160, "nearest_image_Å": 12.3, "matrix": [[0, 4, 0], [2, -1, -1], [-5, -2, 0]], "k_point": [0.188, 0.145, 0.25]}, "large": {"atoms": 320, "nearest_image_Å": 15.9}}}, "run_times": ["search of many r²SCAN relaxations, four at a time, in the small cell, 14 runs (96 to 97 atoms): 646 to 1,222 s each on 16 vCPUs (AMD EPYC).", "r²SCAN relaxation, in the main cell, 49 runs: 28 to 189 s each on 8 vCPUs (AMD EPYC, Intel Xeon).", "HSE06 band edges, in the primitive cell (8 atoms): 8 s on 32 vCPUs (AMD EPYC).", "r²SCAN band edges, in the primitive cell, 2 runs (8 atoms): 6 to 10 s each on 32 vCPUs (AMD EPYC).", "HSE06 relaxation, in the main cell, 22 runs: 5 to 14 s each on one H100.", "r²SCAN single point, in the main cell on 2×2×2 k-points, 31 runs: 24 to 120 s each on 16 vCPUs (AMD EPYC).", "r²SCAN single point, in the main cell, 13 runs: 20 to 59 s each on 8 vCPUs (AMD EPYC).", "r²SCAN relaxation, in the large cell: 31 s on 32 vCPUs (AMD EPYC).", "r²SCAN relaxation, in the large cell, 4 runs: 5 to 7 s each on one H100."]}